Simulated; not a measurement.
{"formula": "K2Sc2Sb2O", "space_group": "I4/mmm", "property": "band gap", "method": {"name": "HSE06, without phonons or spin–orbit coupling, but for the values that name the coupling", "program": "dft", "known_error": "In our tests on 27 semiconductors to which it gave under 1 eV, HSE06 missed the measured gap by 0.2 eV on average."}, "notes": ["The change that spin–orbit coupling makes to the gap is from HSE06 made self-consistent with it.", "The gap with the coupling is the one to compare with measurement.", "In our tests on 16 gaps under 4 eV, HSE06 with the coupling was 0.2 eV narrower than measured on average, and it can be 1 eV narrower in an ionic crystal.", "Coordinates of k are in the reciprocal axes of the conventional cell.", "The remaining notes are on the crystal's structure and ground state.", "The ground state's two gaps alone don't show whether spin–orbit coupling has inverted the bands."], "caution": "Some of these results are doubtful; see the notes after them.", "values": {"band_gap_eV": 0.45, "gap_type": "direct", "valence_top_at": "zone-boundary point k = (0, 0, 1)", "conduction_bottom_at": "zone-boundary point k = (0, 0, 1)", "least_direct_gap_eV": 0.45, "band_gap_with_spin_orbit_eV": 0.24, "least_direct_gap_with_spin_orbit_eV": 0.24}, "structure": {"cell": {"a": 4.48, "c": 17.907}, "sites": [["K", "4e", 0, 0, 0.1802], ["Sc", "4c", 0, 0.5, 0], ["Sb", "4e", 0, 0, 0.389], ["O", "2a", 0, 0, 0]], "relaxed_in": "r²SCAN+rVV10", "starting_structure": "a calculated one from the Alexandria database"}, "ground_state": {"method": "r²SCAN+rVV10", "program": "dft", "energy_above_hull_meV_per_atom": 13, "band_gap_eV": 0.0, "band_gap_with_spin_orbit_eV": 0.11, "magnetic_order": "none"}, "notes_on_the_results": {"notes": ["The conduction bands are as low at Γ, to within 0.01 eV.", "In so narrow a gap the coupling may have inverted the bands, which this calculation doesn't check.", "The remaining notes are on the crystal's structure and ground state.", "The ground state's bands, in r²SCAN+rVV10, touch or overlap only slightly, and that functional can close a real gap."]}, "run_times": {"this_property": ["HSE06 single point with band energies, 8 runs (7 atoms, 72 k-points): from 12 s (bands at 3 k-points) to 23 s (bands at 6 k-points) on 16 vCPUs (Intel Xeon), summing to 2.5 min.", "HSE06+SOC single point (7 atoms, 72 k-points): 68 s on 16 vCPUs (Intel Xeon).", "HSE06+SOC single point with band energies, 2 runs (7 atoms, 72 k-points, bands at 3 k-points): 2.5 to 2.6 min each on 16 vCPUs (Intel Xeon).", "Together these used 2.3 vCPU-hours."]}}